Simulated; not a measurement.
{"formula": "Ir3PdAl4", "space_group": "P4/mmm", "property": "optical response and colour of a metal", "method": {"name": "r²SCAN", "program": "dft", "known_error": "In our tests on 21 metals, its reflectance near 633 nm missed the measured one by 4 percentage points in the median, but by 19 to 28 in copper, TiN and AuAl₂, and in an earlier test by 38 in VN."}, "notes": ["The spectrum is that of independent particles, without local fields or spin–orbit coupling. The free electrons' damping isn't calculated, but taken as 0.1 eV. The transitions between bands are smeared by 0.1 eV, and their lifetimes, which would smooth peaks and dips, are left out.", "A reflectance is a flat surface's at normal incidence, and the colour is that of its mirror reflection in daylight. They and ε are means over polarisations. The film is free-standing and has that mean ε, and the sunlight is AM1.5G. The sphere is far smaller than the wavelength, and a value for a range is a mean over photon energy.", "The lowest plasmon is taken as the first energy at which ε₁ rises through zero with an ε₂ under 2, or under 5 if that zero is sharp. The strongest peak of energy loss can lie far higher. Over 8 eV ε₁ often grazes zero, so the plasmon can be many eV wide, and another zero could have counted. Its energy hasn't been tested against measurement."], "structure": {"cell": {"a": 4.277, "c": 5.95}, "sites": [["Ir", "1a", 0, 0, 0], ["Ir", "1b", 0, 0, 0.5], ["Ir", "1c", 0.5, 0.5, 0], ["Pd", "1d", 0.5, 0.5, 0.5], ["Al", "4i", 0, 0.5, 0.2504]], "relaxed_in": "r²SCAN", "starting_structure": "a calculated one from the Alexandria database"}, "values": {"unscreened_plasma_energy_of_free_electrons_eV": 4.51, "least_unscreened_plasma_energy_over_polarisations_eV": 4.07, "polarisation_of_plasmon_and_onset": "across c", "lowest_plasmon_eV": 21.22, "interband_onset_eV": null, "reflectance_percent": {"450 nm": 36, "550 nm": 42, "633 nm": 49, "650 nm": 51}, "permittivity_at_633_nm": {"ε1": -2.6, "ε2": 11}, "interband_ε2": {"0.5 eV": 108, "0.75 eV": 43, "1 eV": 26, "1.25 eV": 14, "1.5 eV": 14, "2 eV": 11, "3 eV": 10, "5 eV": 6.4}, "plasmonic_quality_−ε1/ε2_at_633_nm": 0.23, "colour_CIELAB": {"L*": 72, "a*": 3, "b*": 8, "C*": 8}, "sunlight_absorbed_by_an_opaque_piece_percent": 42, "daylight_through_a_10_nm_film_percent": 41, "width_of_hyperbolic_range_eV": 0.0, "absorption_of_a_small_sphere_in_water_um2_per_um3": {"400 to 700 nm": 20, "700 to 1350 nm": 7.3}, "mean_interband_ε2_from_800_to_2500_nm": 33}, "ground_state": {"method": "r²SCAN", "program": "dft", "energy_above_hull_meV_per_atom": 38, "magnetic_order": "none"}, "notes_on_the_results": {"notes": ["The free electrons' plasma energy is 4.51 eV (4.7 across c and 4.1 along c). The plasmon is given for light polarised across c, where the crystal conducts best. That polarisation's ε₁ first rises through zero at 2.44 eV, but with an ε₂ of 9.0 that is too damped to count as a plasmon. The lowest zero that is sharp, or has little loss, is the plasmon at 21.22 eV.", "Up to 8 eV, the mean ε₂ of the transitions between bands has a local peak of 8.8 at 7.1 eV. For light polarised across c, the ε₂ of the transitions between bands is already over 1 at 0.3 eV, the lowest energy that is looked at, so no onset is given. A clear window, in which it stays under 1 just above the plasmon, is looked for only where the plasmon lies under 5 eV.", "At 633 nm, depending on the polarisation, it reflects 52% across c and 44% along c, a contrast of 8 points.", "The absorption of a small sphere of it in water has no strong, clear peak between 0.5 and 5 eV, but rises to 55 μm² per μm³ by 5 eV. The sphere's plasmon needs ε₁ near −3.5 and a small ε₂.", "From 2.02 eV to 2.44 eV, ε₁ is negative for one polarisation and positive for another. But to count as hyperbolic it has to be larger in size than ε₂ in both, and no such range is 0.05 eV wide. Within that stretch it comes nearest at 2.15 eV, where ε is −1.9 + 11i across c and 1.8 + 9.2i along c."]}, "run_times": {"this_property": ["r²SCAN single point with independent-particle optics (8 atoms, 490 k-points, 245-point k-mesh for the optics, 97 bands, k·p interpolation between the k-points): 84 s on 4 vCPUs (AMD EPYC)."]}}